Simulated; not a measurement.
{"material": "amorphous Hf₀.₅Mg₀.₅O₀.₉₁N₀.₃₉ on InGaAs₂", "family": "amorphous insulators on silicon, germanium and other cubic channels", "design": {"channel": "InGaAs2", "host": "Hf", "guest": "Mg", "share": 0.5, "nitrogen": 0.3}, "what": "one periodic stack of amorphous Hf₀.₅Mg₀.₅O₀.₉₁N₀.₃₉ and InGaAs₂(001), with two interfaces", "formula": "Ga24Hf34In24Mg34As40N30O69", "method": "A stack is periodic, with two abrupt interfaces on InGaAs₂(001), and has no native oxide, interlayer, hydrogen or fixed charge. Both of the channel's faces end in Ga and In. The insulator has just enough extra anions to take the electrons of the faces' cut bonds. The channel is an unstrained, ordered cell of eight atoms, and not a random alloy. The insulator was melted and quenched between the faces by the learned potential PET-MAD, with every mass set to 25 u, under restraints that keep the channel whole, its back bonds free of anions, the anions apart and the film unpolarised. Then r²SCAN relaxed it for up to about eight steps at one k-point, with the channel's inner planes held, and lined up the two sides by the potentials at their atoms. The insulator's edges are medians over 6 cells of the glass alone, which PET-MAD quenched and r²SCAN relaxed. They are from PBE0 with 1/ε∞ of exact exchange, in one snapshot of PET-MAD's zero-point and 300 K vibrations. The channel's edges are HSE06's at r²SCAN's lattice, with the valence edge raised as spin–orbit coupling raises r²SCAN's. The code is our DFT code, but for the channel's lattice and spin–orbit shift and the glass's ε∞, which are VASP's.", "check_against_measurements": {"summary": "This method failed its check, against internal photoemission from one group on 12 channels and photoemission from seven groups on silicon. Between channels, a change in the insulator's conduction edge over the channel's valence edge was 0.68 eV off (root mean square), where 0.5 was allowed and predicting no change gives 0.70. A change of insulator was 0.69 eV off for electrons, against 0.64, and 0.87 for holes, against 0.92. Without silica, both were about twice as far off as predicting no change. Against internal photoemission, the conduction edges of insulators other than silica lay 0.5 eV too low on silicon, on average, and 0.5 eV too high on germanium. Barriers for holes were 0.7 eV too high on average, and Al₂O₃'s and HfO₂'s on silicon 0.9 to 2.3 eV too high. Nine of the alloy channels weren't compared, SiGe among them. The channel's gap, which the barrier for electrons subtracts, is unchecked, as are the density, the permittivity and the bonds.", "properties": {}}, "caveats": ["The potential feels no long-range field, and it sets where the ions near the interface end up, and so the interface's dipole. Melting eight pairs again in r²SCAN moved their mean barriers by up to 0.7 eV, and the standard errors leave that out.", "A stack has a gap if r²SCAN gives it over 0.3 eV at its one k-point. The others are averaged in, and the mean is unsound if they are the majority.", "By our own rule, a cell is partly crystallised if its cations' strongest Bragg peak is over half a perfect crystal's. Glassy ones have 0.15 to 0.4 of it, and some lie between.", "The hybrid's gaps of these glasses can miss those of real films by about 2 eV either way. Silica's is 9.9 eV against a measured 8.9 (Afanas'ev and Stesmans, 2000)."], "against_photoemission": "This very pair wasn't compared. In the check's HfO₂ on InGaAs₂, the insulator's conduction edge over the channel's valence edge is within 0.1 eV of one group's measured value, and the barrier for holes is 0.55 eV above what follows from that group's gap of the insulator. Nitrogen moves the valence edge, and this design may miss by another amount.", "this_stack": {"electron_barrier_ev": 2.312, "hole_barrier_ev": 1.525, "r2scan_gap_at_one_k_point_ev": 1.405}, "mean_of_all_stacks": {"electron_barrier_ev": 2.397, "hole_barrier_ev": 1.441, "percent_with_a_gap": 100.0}, "partly_crystallised": false, "strongest_bragg_peak_of_the_cations": 0.335, "mean_atom_of_the_channel_faces": {"bonds_to_insulator_anions": 1.875, "bonds_to_insulator_cations": 0.375, "bonds_along_the_face": 0.0, "share_with_under_four_bonds": 0.125}, "largest_force_left_ev_angstrom": 0.175, "quench_ps": 13.8, "structure_from_learned_potential": {"lattice_angstrom": [[11.782, 0.0, 0.0], [0.0, 11.782, 0.0], [0.0, 0.0, 33.57]], "sites_fractional": [["Ga", 0.0333, 0.0168, 0.4417], ["In", 0.2292, 0.2407, 0.4502], ["Ga", 0.0135, 0.5225, 0.4334], ["In", 0.3208, 0.8146, 0.432], ["Ga", 0.5035, 0.0085, 0.421], ["In", 0.7312, 0.2115, 0.4413], ["Ga", 0.489, 0.5225, 0.4375], ["In", 0.71, 0.7348, 0.4494], ["As", 0.1179, 0.3747, 0.3971], ["As", 0.3762, 0.1507, 0.3938], ["As", 0.1201, 0.8695, 0.3992], ["As", 0.3861, 0.6391, 0.3905], ["As", 0.6119, 0.3745, 0.4018], ["As", 0.8967, 0.1302, 0.3957], ["As", 0.6265, 0.8662, 0.3908], ["As", 0.8711, 0.6358, 0.3999], ["Ga", 0.9993, 0.2546, 0.3501], ["In", 0.249, 0.0049, 0.3524], ["Ga", 0.9996, 0.75, 0.3524], ["In", 0.2486, 0.5005, 0.3509], ["Ga", 0.503, 0.2589, 0.3512], ["In", 0.7606, 0.006, 0.351], ["Ga", 0.5062, 0.7534, 0.3471], ["In", 0.7482, 0.4968, 0.3538], ["As", 0.1151, 0.125, 0.3071], ["As", 0.385, 0.375, 0.3071], ["As", 0.1151, 0.625, 0.3071], ["As", 0.385, 0.875, 0.3071], ["As", 0.6151, 0.125, 0.3071], ["As", 0.885, 0.375, 0.3071], ["As", 0.6151, 0.625, 0.3071], ["As", 0.885, 0.875, 0.3071], ["Ga", 0.0, 0.0, 0.2632], ["In", 0.25, 0.25, 0.2632], ["Ga", 0.0, 0.5, 0.2632], ["In", 0.25, 0.75, 0.2632], ["Ga", 0.5, 0.0, 0.2632], ["In", 0.75, 0.25, 0.2632], ["Ga", 0.5, 0.5, 0.2632], ["In", 0.75, 0.75, 0.2632], ["As", 0.1151, 0.375, 0.2194], ["As", 0.385, 0.125, 0.2194], ["As", 0.1151, 0.875, 0.2194], ["As", 0.385, 0.625, 0.2194], ["As", 0.6151, 0.375, 0.2194], ["As", 0.885, 0.125, 0.2194], ["As", 0.6151, 0.875, 0.2194], ["As", 0.885, 0.625, 0.2194], ["Ga", 0.0, 0.25, 0.1755], ["In", 0.25, 0.0, 0.1755], ["Ga", 0.0, 0.75, 0.1755], ["In", 0.25, 0.5, 0.1755], ["Ga", 0.5, 0.25, 0.1755], ["In", 0.75, 0.0, 0.1755], ["Ga", 0.5, 0.75, 0.1755], ["In", 0.75, 0.5, 0.1755], ["As", 0.1151, 0.125, 0.1316], ["As", 0.385, 0.375, 0.1316], ["As", 0.1151, 0.625, 0.1316], ["As", 0.385, 0.875, 0.1316], ["As", 0.6151, 0.125, 0.1316], ["As", 0.885, 0.375, 0.1316], ["As", 0.6151, 0.625, 0.1316], ["As", 0.885, 0.875, 0.1316], ["Ga", 0.0005, 0.0081, 0.0886], ["In", 0.2458, 0.2575, 0.0837], ["Ga", 0.9929, 0.5081, 0.0873], ["In", 0.2518, 0.7497, 0.0894], ["Ga", 0.5007, 0.9987, 0.0866], ["In", 0.7552, 0.2483, 0.0875], ["Ga", 0.4973, 0.4987, 0.0869], ["In", 0.7435, 0.7541, 0.087], ["As", 0.1129, 0.4067, 0.0388], ["As", 0.3758, 0.1133, 0.0405], ["As", 0.112, 0.8771, 0.0487], ["As", 0.3866, 0.6336, 0.0409], ["As", 0.6196, 0.3761, 0.0431], ["As", 0.9016, 0.1383, 0.0415], ["As", 0.6234, 0.8843, 0.0402], ["As", 0.8684, 0.623, 0.0423], ["Ga", 0.9916, 0.2864, 0.9957], ["In", 0.2672, 0.9374, 0.9976], ["Ga", 0.9731, 0.7747, 0.0054], ["In", 0.2021, 0.5939, 0.9993], ["Ga", 0.5509, 0.1978, 0.0156], ["In", 0.7813, 0.0022, 0.9973], ["Ga", 0.4968, 0.7613, 0.9956], ["In", 0.7657, 0.4766, 0.9922], ["N", 0.2037, 0.8673, 0.6994], ["O", 0.6038, 0.1577, 0.6996], ["Mg", 0.7404, 0.2536, 0.642], ["Hf", 0.2213, 0.0729, 0.6328], ["O", 0.297, 0.5705, 0.5505], ["Hf", 0.8701, 0.9368, 0.5238], ["O", 0.9355, 0.8013, 0.6482], ["Mg", 0.2812, 0.7223, 0.7402], ["O", 0.5103, 0.9865, 0.904], ["Hf", 0.489, 0.7296, 0.8442], ["Hf", 0.6663, 0.7296, 0.5472], ["O", 0.4289, 0.0528, 0.7598], ["O", 0.3184, 0.0245, 0.8573], ["Hf", 0.5801, 0.1288, 0.7597], ["N", 0.9432, 0.0385, 0.4856], ["Hf", 0.5843, 0.748, 0.649], ["O", 0.5056, 0.2858, 0.7533], ["N", 0.1443, 0.1164, 0.5808], ["O", 0.174, 0.0723, 0.4601], ["O", 0.5952, 0.1645, 0.5333], ["N", 0.1046, 0.4096, 0.5919], ["Mg", 0.8327, 0.347, 0.7338], ["O", 0.3505, 0.2972, 0.574], ["N", 0.9106, 0.8922, 0.9706], ["Mg", 0.3344, 0.358, 0.6272], ["O", 0.7312, 0.3634, 0.6873], ["N", 0.4188, 0.709, 0.6957], ["N", 0.6337, 0.1255, 0.9753], ["O", 0.7614, 0.3449, 0.5904], ["Hf", 0.3094, 0.5811, 0.8858], ["Mg", 0.6434, 0.9215, 0.8774], ["N", 0.6863, 0.7286, 0.7016], ["O", 0.3262, 0.3894, 0.8938], ["O", 0.1475, 0.1155, 0.7148], ["O", 0.5803, 0.5072, 0.7241], ["Hf", 0.1002, 0.2218, 0.7626], ["Hf", 0.165, 0.3479, 0.9131], ["N", 0.0356, 0.6724, 0.5728], ["O", 0.3585, 0.5187, 0.7432], ["O", 0.9871, 0.7616, 0.7334], ["Mg", 0.875, 0.0058, 0.8574], ["O", 0.9907, 0.9221, 0.5651], ["N", 0.7989, 0.0473, 0.5654], ["Hf", 0.1685, 0.5689, 0.5931], ["O", 0.7565, 0.7132, 0.8056], ["O", 0.5632, 0.2543, 0.8876], ["Mg", 0.4009, 0.956, 0.8086], ["O", 0.4279, 0.3513, 0.6762], ["Mg", 0.7452, 0.9013, 0.7033], ["Mg", 0.9933, 0.852, 0.7842], ["N", 0.3305, 0.7507, 0.8715], ["N", 0.157, 0.3071, 0.5024], ["O", 0.9438, 0.2247, 0.732], ["O", 0.9457, 0.2258, 0.5583], ["O", 0.4017, 0.0512, 0.6101], ["Mg", 0.4969, 0.4506, 0.7741], ["O", 0.7401, 0.2101, 0.7781], ["O", 0.829, 0.5571, 0.6392], ["Mg", 0.4645, 0.1774, 0.5716], ["Hf", 0.0347, 0.8668, 0.9294], ["O", 0.869, 0.3351, 0.9653], ["Mg", 0.3728, 0.2275, 0.7866], ["Hf", 0.2949, 0.7779, 0.6547], ["Mg", 0.9825, 0.2083, 0.5015], ["O", 0.601, 0.7541, 0.8859], ["O", 0.8093, 0.2548, 0.4953], ["Hf", 0.3871, 0.9033, 0.5744], ["O", 0.5501, 0.8812, 0.8219], ["O", 0.0193, 0.0043, 0.8889], ["O", 0.2357, 0.2368, 0.6468], ["O", 0.5728, 0.624, 0.471], ["Hf", 0.2313, 0.4634, 0.7831], ["N", 0.9103, 0.9881, 0.7151], ["Hf", 0.0039, 0.3018, 0.8438], ["Hf", 0.7245, 0.5559, 0.6889], ["O", 0.9897, 0.6925, 0.8099], ["Mg", 0.448, 0.5708, 0.5151], ["Mg", 0.5736, 0.3284, 0.703], ["O", 0.5997, 0.1713, 0.6178], ["O", 0.2273, 0.5673, 0.8346], ["O", 0.5913, 0.6662, 0.9672], ["Hf", 0.2737, 0.9968, 0.7343], ["Mg", 0.554, 0.6828, 0.7405], ["Mg", 0.9431, 0.6255, 0.5236], ["Mg", 0.6586, 0.2633, 0.9382], ["N", 0.0894, 0.7154, 0.9696], ["O", 0.0544, 0.0203, 0.6465], ["O", 0.2531, 0.3074, 0.7498], ["Hf", 0.0402, 0.5996, 0.9248], ["N", 0.774, 0.5776, 0.8757], ["Mg", 0.6802, 0.5651, 0.8213], ["Mg", 0.2733, 0.9941, 0.4984], ["Mg", 0.5249, 0.9955, 0.9608], ["N", 0.5628, 0.8894, 0.5463], ["N", 0.4347, 0.7734, 0.6127], ["Mg", 0.9853, 0.1321, 0.6849], ["Hf", 0.6261, 0.5989, 0.9154], ["O", 0.1762, 0.6725, 0.6415], ["Hf", 0.841, 0.4342, 0.9061], ["Hf", 0.5194, 0.0743, 0.6572], ["Hf", 0.8832, 0.6907, 0.6078], ["O", 0.8029, 0.8632, 0.8747], ["O", 0.8018, 0.6028, 0.5577], ["O", 0.2629, 0.8643, 0.5357], ["O", 0.6177, 0.0752, 0.4552], ["Hf", 0.5347, 0.0159, 0.5061], ["O", 0.8664, 0.9427, 0.8016], ["Mg", 0.7087, 0.8721, 0.7967], ["N", 0.679, 0.4365, 0.9351], ["N", 0.0012, 0.1397, 0.8071], ["O", 0.1819, 0.9635, 0.9404], ["Mg", 0.2136, 0.4826, 0.4999], ["O", 0.8582, 0.5153, 0.7347], ["O", 0.1545, 0.5997, 0.7536], ["Hf", 0.9752, 0.0817, 0.5931], ["Mg", 0.1039, 0.1091, 0.9251], ["O", 0.2293, 0.1106, 0.7878], ["N", 0.8338, 0.3058, 0.8625], ["O", 0.5615, 0.59, 0.5573], ["N", 0.4163, 0.9354, 0.4627], ["O", 0.3379, 0.5222, 0.6328], ["O", 0.3597, 0.0744, 0.6865], ["O", 0.1079, 0.2465, 0.9583], ["N", 0.7876, 0.7858, 0.504], ["Mg", 0.4377, 0.6021, 0.5961], ["N", 0.0287, 0.4324, 0.8914], ["Hf", 0.4321, 0.5319, 0.685], ["O", 0.5198, 0.1637, 0.8185], ["Hf", 0.8588, 0.7174, 0.8548], ["O", 0.9054, 0.1993, 0.6371], ["Hf", 0.9875, 0.6119, 0.7582], ["N", 0.1352, 0.2154, 0.8751], ["O", 0.8953, 0.5592, 0.9477], ["Hf", 0.754, 0.2117, 0.5493], ["O", 0.375, 0.3843, 0.8137], ["Mg", 0.4689, 0.1112, 0.8714], ["Mg", 0.1494, 0.7422, 0.8414], ["N", 0.4849, 0.5573, 0.8789], ["N", 0.7173, 0.7739, 0.6027], ["O", 0.3713, 0.489, 0.4732], ["O", 0.2075, 0.5366, 0.9342], ["O", 0.621, 0.9391, 0.6547], ["O", 0.054, 0.5562, 0.4839], ["N", 0.0218, 0.7327, 0.8878], ["Mg", 0.353, 0.9011, 0.9066], ["Mg", 0.1276, 0.831, 0.5703], ["N", 0.4059, 0.8678, 0.9678], ["O", 0.6939, 0.9915, 0.7533], ["O", 0.6118, 0.405, 0.8226], ["O", 0.7209, 0.0758, 0.8561], ["Hf", 0.0247, 0.8789, 0.6878], ["Hf", 0.1848, 0.2783, 0.5624], ["Mg", 0.3085, 0.2459, 0.6986], ["Hf", 0.6918, 0.2344, 0.8389], ["Mg", 0.6795, 0.9479, 0.5943], ["Hf", 0.8624, 0.0786, 0.7649], ["O", 0.2386, 0.8986, 0.6131], ["O", 0.3168, 0.8601, 0.7712], ["O", 0.5319, 0.6286, 0.7966], ["O", 0.1164, 0.8974, 0.8193], ["Hf", 0.1476, 0.0542, 0.8387], ["N", 0.5834, 0.5702, 0.6457], ["Mg", 0.9423, 0.344, 0.6011], ["N", 0.0718, 0.3808, 0.7931], ["Hf", 0.4765, 0.3891, 0.8625], ["Mg", 0.6993, 0.5087, 0.595], ["O", 0.3921, 0.0611, 0.5328]]}, "structure_after_r2scan": {"lattice_angstrom": [[11.782, 0.0, 0.0], [0.0, 11.782, 0.0], [0.0, 0.0, 33.57]], "sites_fractional": [["Ga", 0.0305, 0.0058, 0.4421], ["In", 0.2267, 0.2286, 0.4492], ["Ga", 0.0098, 0.5128, 0.432], ["In", 0.3203, 0.8028, 0.4338], ["Ga", 0.5007, 0.0005, 0.422], ["In", 0.7267, 0.2015, 0.4412], ["Ga", 0.4867, 0.513, 0.4356], ["In", 0.7078, 0.7229, 0.4503], ["As", 0.116, 0.3663, 0.3962], ["As", 0.3762, 0.1437, 0.3941], ["As", 0.1207, 0.8608, 0.3995], ["As", 0.3856, 0.6344, 0.3895], ["As", 0.6112, 0.3666, 0.4012], ["As", 0.8962, 0.126, 0.396], ["As", 0.6255, 0.8608, 0.3919], ["As", 0.8704, 0.632, 0.3991], ["Ga", 0.9961, 0.251, 0.3498], ["In", 0.2461, 0.0001, 0.353], ["Ga", 0.9986, 0.7479, 0.3522], ["In", 0.2456, 0.4973, 0.3512], ["Ga", 0.5007, 0.2551, 0.351], ["In", 0.7578, 0.0025, 0.3518], ["Ga", 0.5053, 0.7524, 0.3472], ["In", 0.7462, 0.4937, 0.3539], ["As", 0.1151, 0.125, 0.3071], ["As", 0.385, 0.375, 0.3071], ["As", 0.1151, 0.625, 0.3071], ["As", 0.385, 0.875, 0.3071], ["As", 0.6151, 0.125, 0.3071], ["As", 0.885, 0.375, 0.3071], ["As", 0.6151, 0.625, 0.3071], ["As", 0.885, 0.875, 0.3071], ["Ga", 0.0, 0.0, 0.2632], ["In", 0.25, 0.25, 0.2632], ["Ga", 0.0, 0.5, 0.2632], ["In", 0.25, 0.75, 0.2632], ["Ga", 0.5, 0.0, 0.2632], ["In", 0.75, 0.25, 0.2632], ["Ga", 0.5, 0.5, 0.2632], ["In", 0.75, 0.75, 0.2632], ["As", 0.1151, 0.375, 0.2194], ["As", 0.385, 0.125, 0.2194], ["As", 0.1151, 0.875, 0.2194], ["As", 0.385, 0.625, 0.2194], ["As", 0.6151, 0.375, 0.2194], ["As", 0.885, 0.125, 0.2194], ["As", 0.6151, 0.875, 0.2194], ["As", 0.885, 0.625, 0.2194], ["Ga", 0.0, 0.25, 0.1755], ["In", 0.25, 0.0, 0.1755], ["Ga", 0.0, 0.75, 0.1755], ["In", 0.25, 0.5, 0.1755], ["Ga", 0.5, 0.25, 0.1755], ["In", 0.75, 0.0, 0.1755], ["Ga", 0.5, 0.75, 0.1755], ["In", 0.75, 0.5, 0.1755], ["As", 0.1151, 0.125, 0.1316], ["As", 0.385, 0.375, 0.1316], ["As", 0.1151, 0.625, 0.1316], ["As", 0.385, 0.875, 0.1316], ["As", 0.6151, 0.125, 0.1316], ["As", 0.885, 0.375, 0.1316], ["As", 0.6151, 0.625, 0.1316], ["As", 0.885, 0.875, 0.1316], ["Ga", 0.0027, 0.0038, 0.0889], ["In", 0.2486, 0.2535, 0.0839], ["Ga", 0.9954, 0.5044, 0.0876], ["In", 0.2538, 0.747, 0.0892], ["Ga", 0.5017, 0.9951, 0.0861], ["In", 0.7554, 0.2466, 0.0872], ["Ga", 0.5001, 0.4954, 0.087], ["In", 0.7477, 0.7487, 0.0872], ["As", 0.1155, 0.3979, 0.0406], ["As", 0.3731, 0.106, 0.0402], ["As", 0.1114, 0.8712, 0.0491], ["As", 0.3879, 0.6263, 0.0419], ["As", 0.6171, 0.3697, 0.0425], ["As", 0.899, 0.1287, 0.0429], ["As", 0.6212, 0.8733, 0.0407], ["As", 0.8667, 0.6112, 0.0435], ["Ga", 0.9923, 0.275, 0.999], ["In", 0.2671, 0.9262, 0.9971], ["Ga", 0.9736, 0.759, 0.008], ["In", 0.2053, 0.5789, 0.0007], ["Ga", 0.551, 0.1877, 0.0157], ["In", 0.7814, 0.9875, 0.9989], ["Ga", 0.4965, 0.7476, 0.9948], ["In", 0.7682, 0.4611, 0.9917], ["N", 0.1995, 0.8295, 0.698], ["O", 0.5936, 0.1244, 0.7019], ["Mg", 0.7342, 0.23, 0.6408], ["Hf", 0.2219, 0.0544, 0.6326], ["O", 0.2901, 0.5475, 0.5476], ["Hf", 0.8697, 0.9197, 0.524], ["O", 0.9454, 0.7758, 0.6486], ["Mg", 0.2652, 0.6765, 0.7388], ["O", 0.5243, 0.9632, 0.9038], ["Hf", 0.4949, 0.6951, 0.8446], ["Hf", 0.6645, 0.7099, 0.5478], ["O", 0.4259, 0.9949, 0.7616], ["O", 0.3284, 0.9939, 0.8603], ["Hf", 0.5632, 0.0897, 0.761], ["N", 0.9383, 0.0242, 0.4856], ["Hf", 0.5733, 0.7218, 0.6498], ["O", 0.4716, 0.2435, 0.7485], ["N", 0.1442, 0.1022, 0.5814], ["O", 0.1715, 0.0606, 0.4605], ["O", 0.5922, 0.1509, 0.535], ["N", 0.1068, 0.3855, 0.5947], ["Mg", 0.8266, 0.3192, 0.7346], ["O", 0.34, 0.2707, 0.5789], ["N", 0.9045, 0.8715, 0.9728], ["Mg", 0.3021, 0.3341, 0.6316], ["O", 0.7248, 0.3332, 0.6875], ["N", 0.4222, 0.6849, 0.6927], ["N", 0.6333, 0.1123, 0.9765], ["O", 0.7548, 0.3236, 0.5899], ["Hf", 0.3078, 0.5537, 0.8858], ["Mg", 0.6455, 0.8955, 0.8726], ["N", 0.6825, 0.6981, 0.7014], ["O", 0.3262, 0.3679, 0.8937], ["O", 0.1094, 0.0262, 0.7323], ["O", 0.5706, 0.4753, 0.7235], ["Hf", 0.0921, 0.1874, 0.7674], ["Hf", 0.1658, 0.3266, 0.9169], ["N", 0.0292, 0.6511, 0.5717], ["O", 0.3427, 0.5064, 0.7428], ["O", 0.9805, 0.7596, 0.7358], ["Mg", 0.8844, 0.9884, 0.8503], ["O", 0.9925, 0.9076, 0.5645], ["N", 0.7976, 0.0304, 0.5649], ["Hf", 0.1632, 0.5476, 0.5905], ["O", 0.7986, 0.6594, 0.7961], ["O", 0.5638, 0.2294, 0.886], ["Mg", 0.3872, 0.9065, 0.8106], ["O", 0.4259, 0.3286, 0.6742], ["Mg", 0.7326, 0.8735, 0.7012], ["Mg", 0.025, 0.8429, 0.7865], ["N", 0.3367, 0.7241, 0.8702], ["N", 0.1513, 0.295, 0.5006], ["O", 0.942, 0.1971, 0.7331], ["O", 0.946, 0.2109, 0.5572], ["O", 0.3966, 0.0286, 0.6114], ["Mg", 0.4829, 0.432, 0.7734], ["O", 0.7303, 0.186, 0.7748], ["O", 0.8258, 0.5328, 0.6395], ["Mg", 0.4621, 0.1579, 0.5749], ["Hf", 0.0279, 0.8512, 0.9311], ["O", 0.8711, 0.3219, 0.9687], ["Mg", 0.3596, 0.2105, 0.7902], ["Hf", 0.2901, 0.7511, 0.6527], ["Mg", 0.9774, 0.1971, 0.4997], ["O", 0.6036, 0.7303, 0.8867], ["O", 0.8059, 0.2435, 0.4945], ["Hf", 0.3831, 0.8821, 0.5738], ["O", 0.5507, 0.8457, 0.8209], ["O", 0.9961, 0.987, 0.8955], ["O", 0.2246, 0.2064, 0.6585], ["O", 0.5682, 0.613, 0.4696], ["Hf", 0.2095, 0.4399, 0.7833], ["N", 0.8791, 0.9734, 0.7053], ["Hf", 0.0008, 0.2701, 0.848], ["Hf", 0.7188, 0.5266, 0.6885], ["O", 0.01, 0.6823, 0.812], ["Mg", 0.4425, 0.5582, 0.5131], ["Mg", 0.5678, 0.297, 0.7043], ["O", 0.5958, 0.1411, 0.62], ["O", 0.2217, 0.5424, 0.8353], ["O", 0.5852, 0.6467, 0.9669], ["Hf", 0.265, 0.9509, 0.7346], ["Mg", 0.5479, 0.6571, 0.7394], ["Mg", 0.9325, 0.6142, 0.5222], ["Mg", 0.655, 0.2436, 0.9365], ["N", 0.0882, 0.6946, 0.9732], ["O", 0.0554, 0.0075, 0.6474], ["O", 0.2354, 0.2817, 0.7502], ["Hf", 0.0377, 0.5789, 0.9287], ["N", 0.7733, 0.5539, 0.8734], ["Mg", 0.6931, 0.5289, 0.8166], ["Mg", 0.2703, 0.9812, 0.499], ["Mg", 0.5301, 0.98, 0.9602], ["N", 0.5622, 0.8739, 0.5465], ["N", 0.4311, 0.7484, 0.6101], ["Mg", 0.9686, 0.1131, 0.6829], ["Hf", 0.6256, 0.5764, 0.9156], ["O", 0.1735, 0.6456, 0.6389], ["Hf", 0.8387, 0.4144, 0.9056], ["Hf", 0.5124, 0.0445, 0.6587], ["Hf", 0.8793, 0.6692, 0.609], ["O", 0.7966, 0.8328, 0.8574], ["O", 0.7959, 0.582, 0.558], ["O", 0.2592, 0.8457, 0.5346], ["O", 0.6139, 0.0672, 0.456], ["Hf", 0.5321, 0.0025, 0.5073], ["O", 0.8821, 0.9195, 0.7937], ["Mg", 0.7296, 0.8352, 0.7973], ["N", 0.6792, 0.4155, 0.9354], ["N", 0.0031, 0.1142, 0.8151], ["O", 0.1684, 0.95, 0.9445], ["Mg", 0.2095, 0.469, 0.4969], ["O", 0.8457, 0.4899, 0.7352], ["O", 0.1206, 0.5645, 0.754], ["Hf", 0.9753, 0.0664, 0.5924], ["Mg", 0.0872, 0.0924, 0.9301], ["O", 0.2337, 0.0966, 0.7944], ["N", 0.8278, 0.2854, 0.8632], ["O", 0.5562, 0.572, 0.5552], ["N", 0.4141, 0.9266, 0.4633], ["O", 0.3326, 0.4979, 0.6318], ["O", 0.3506, 0.0416, 0.6891], ["O", 0.1073, 0.2294, 0.9632], ["N", 0.7905, 0.7649, 0.5049], ["Mg", 0.4353, 0.5747, 0.5952], ["N", 0.0271, 0.4087, 0.8966], ["Hf", 0.4301, 0.5051, 0.6825], ["O", 0.5133, 0.1448, 0.8172], ["Hf", 0.874, 0.6864, 0.8533], ["O", 0.9005, 0.1825, 0.6353], ["Hf", 0.954, 0.6116, 0.7602], ["N", 0.1374, 0.1907, 0.8815], ["O", 0.8867, 0.5459, 0.9484], ["Hf", 0.7526, 0.1948, 0.5484], ["O", 0.3697, 0.3664, 0.8133], ["Mg", 0.4749, 0.0828, 0.8697], ["Mg", 0.1585, 0.7199, 0.8426], ["N", 0.4861, 0.5309, 0.8788], ["N", 0.7179, 0.7551, 0.6027], ["O", 0.368, 0.4767, 0.4704], ["O", 0.2109, 0.5198, 0.936], ["O", 0.611, 0.9089, 0.6557], ["O", 0.0483, 0.5438, 0.4826], ["N", 0.0178, 0.71, 0.8915], ["Mg", 0.3715, 0.8722, 0.9052], ["Mg", 0.124, 0.8097, 0.5706], ["N", 0.4066, 0.8565, 0.9675], ["O", 0.6875, 0.9591, 0.7552], ["O", 0.6083, 0.3773, 0.8197], ["O", 0.7225, 0.0506, 0.8508], ["Hf", 0.019, 0.8677, 0.6886], ["Hf", 0.1802, 0.2609, 0.5605], ["Mg", 0.3293, 0.2246, 0.7053], ["Hf", 0.692, 0.2112, 0.836], ["Mg", 0.6773, 0.9288, 0.5949], ["Hf", 0.8467, 0.0476, 0.758], ["O", 0.2351, 0.8768, 0.6128], ["O", 0.2878, 0.8146, 0.7742], ["O", 0.5444, 0.6009, 0.7956], ["O", 0.1206, 0.8818, 0.831], ["Hf", 0.1582, 0.0406, 0.8444], ["N", 0.5789, 0.5437, 0.644], ["Mg", 0.9396, 0.3261, 0.6015], ["N", 0.0669, 0.3443, 0.7987], ["Hf", 0.4755, 0.3636, 0.8612], ["Mg", 0.6949, 0.4865, 0.5945], ["O", 0.3896, 0.0436, 0.5345]]}, "definitions": "The barrier for holes is the channel's valence edge less the insulator's, and that for electrons is the insulator's conduction edge less the channel's. By our own rule, the glass's valence edge passes over one filled level for every 20 anions, which in oxides usually puts it 0.2 to 0.7 eV under the highest, and with nitrogen can put it further. Its conduction edge passes over up to as many empty levels that are spread over fewer than ten atoms.", "run_times": ["r²SCAN and HSE06 on the channel's crystal in our DFT code (8 atoms): 279 s on 16 vCPUs (AMD EPYC).", "melt, quench and vibrations of the glass with PET-MAD, 6 runs (115 atoms): 2,309 to 3,335 s each on 4 vCPUs (AMD EPYC).", "r²SCAN relaxation of the glass in our DFT code, 6 runs (115 atoms): 183 to 632 s each on 16 vCPUs (AMD EPYC, Intel Xeon).", "levels of the glass in our DFT code, once with HSE06 and twice with dielectric-dependent PBE0, 6 runs (115 atoms): 439 to 1,338 s each on 16 vCPUs (AMD EPYC, Intel Xeon).", "melt and quench of the insulator on the channel with PET-MAD, 10 runs (255 atoms): 641 to 2,987 s each on 16 vCPUs (AMD EPYC, Intel Xeon).", "r²SCAN relaxation of the stack in our DFT code, 10 runs (255 atoms): 473 to 899 s each on 16 vCPUs (AMD EPYC, Intel Xeon)."]}